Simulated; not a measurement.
{"formula": "MgNiZn2", "space_group": "I4/mmm", "property": "electric field gradients and quadrupole couplings", "method": {"name": "r²SCAN", "program": "our DFT code", "known_error": "In our tests on 74 crystals, 83 quadrupole couplings of various elements lay typically 10% from the measured ones, and within 25% four times in five, though small ones can be far off."}, "notes": ["The gradients are for atoms at rest. Vzz is the tensor's principal value of largest size. A coupling is the size of eQVzz/h, for the isotope's tabulated quadrupole moment Q (Stone, IAEA, INDC(NDS)-0833, 2021).", "The gradient at Ni is less sure than the known error says. In our repeats of gradients over 0.3 × 10²¹ V/m² that passed our other checks, our DFT code's and VASP's sizes differed by over a quarter at 17 of 48 sites of Ni and 12 of 44 of Ir, against 4% of all others."], "caution": "Some of these results are doubtful; see the notes after them.", "values": {"sites": {"Mg": {"Vzz_1e21_V_per_m2": 1.29, "asymmetry": 0.0, "isotope": "25Mg", "quadrupole_coupling_size_MHz": 6.21, "highest_NQR_line_MHz": 1.86}, "Ni": {"Vzz_1e21_V_per_m2": -0.33, "asymmetry": 0.0, "isotope": "61Ni", "quadrupole_coupling_size_MHz": 1.29, "highest_NQR_line_MHz": 0.643}, "Zn": {"Vzz_1e21_V_per_m2": -3.05, "asymmetry": 0.0, "Vzz_axis": "along c", "isotope": "67Zn", "quadrupole_coupling_size_MHz": 9.0, "highest_NQR_line_MHz": 2.7}}}, "structure": {"cell": {"a": 3.711, "c": 7.889}, "sites": [["Mg", "2a", 0, 0, 0], ["Ni", "2b", 0, 0, 0.5], ["Zn", "4d", 0, 0.5, 0.25]], "relaxed_in": "r²SCAN", "starting_structure": "a calculated one from the Alexandria database"}, "ground_state": {"method": "r²SCAN", "program": "our DFT code", "energy_above_hull_meV_per_atom": 89, "magnetic_order": "none"}, "notes_on_the_results": {"notes": ["At Mg and Ni, a coarser mesh of k-points may change the gradient by up to a quarter, or by 0.04 × 10²¹ V/m² where it is small."]}, "run_times": {"this_property": ["Our DFT code, r²SCAN single point with electric field gradients (4 atoms, 18,000 k-points): 19 s on 16 vCPUs (Intel Xeon).", "Our DFT code, r²SCAN single point with electric field gradients (4 atoms, 7,776 k-points): 55 s on 4 vCPUs (Intel Xeon).", "Together these used 8.7 vCPU-minutes."]}}